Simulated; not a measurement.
{"formula": "Sc4NiRh2", "space_group": "R-3m", "property": "electric field gradients and quadrupole couplings", "method": {"name": "r²SCAN", "program": "dft", "known_error": "In our tests on 74 crystals, 83 quadrupole couplings of various elements lay typically 10% from the measured ones, and within 25% four times in five, though small ones can be far off."}, "notes": ["The gradients are for atoms at rest. Vzz is the tensor's principal value of largest size. A coupling is the size of eQVzz/h, for the isotope's tabulated quadrupole moment Q (Stone, IAEA, INDC(NDS)-0833, 2021). A site's number counts its element's sites in the structure's order."], "caution": "Some of these results are doubtful; see the notes after them.", "values": {"sites": {"Sc1": {"Vzz_1e21_V_per_m2": -2.17, "asymmetry": 0.0, "Vzz_axis": "along c (along its bonds to Ni and Rh)", "isotope": "45Sc", "quadrupole_coupling_size_MHz": 11.6, "highest_NQR_line_MHz": 2.48}, "Sc2": {"Vzz_1e21_V_per_m2": 1.95, "asymmetry": 0.0, "Vzz_axis": "along c (towards a neighbouring Rh)", "isotope": "45Sc", "quadrupole_coupling_size_MHz": 10.4, "highest_NQR_line_MHz": 2.22}, "Ni": {"Vzz_1e21_V_per_m2": null}, "Rh": {"Vzz_1e21_V_per_m2": -1.56, "asymmetry": 0.0}}}, "structure": {"cell": {"a": 4.485, "c": 22.04}, "sites": [["Sc", "6c", 0, 0, 0.1258], ["Sc", "6c", 0, 0, 0.3769], ["Ni", "3a", 0, 0, 0], ["Rh", "6c", 0, 0, 0.2529]], "relaxed_in": "r²SCAN", "starting_structure": "a calculated one from the Alexandria database"}, "ground_state": {"method": "r²SCAN", "program": "dft", "energy_above_hull_meV_per_atom": 30, "magnetic_order": "none"}, "notes_on_the_results": {"notes": ["In 10²¹ V/m², Vzz comes out as −0.14 (asymmetry 0.00) at Ni. That isn't given as a value, since it changes much with the k-points.", "At Rh, a coarser mesh of k-points may change the gradient by up to a quarter, or by 0.04 × 10²¹ V/m² where it is small."]}, "run_times": {"this_property": ["r²SCAN single point with electric field gradients (7 atoms, 2,916 k-points): 15 s on 16 vCPUs (AMD EPYC).", "r²SCAN single point with electric field gradients (7 atoms, 1,372 k-points): 22 s on 4 vCPUs (AMD EPYC).", "Together these used 5.5 vCPU-minutes."]}}